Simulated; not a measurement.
{"formula": "RbNa2ZrF8", "space_group": "P2/m", "property": "magnetic ordering temperature, exchange couplings and magnons", "method": {"name": "r²SCAN linear response, with a classical Monte Carlo", "program": "The DFT code and UppASD 6.0.2", "known_error": "Our tests had too few crystals with such spins to give its error."}, "notes": ["The spins are turned slightly, with all the electrons free to relax, and the energy is mapped on E = −Σ J e·e over pairs of unit vectors, so a positive J favours parallel spins.", "The response is on a k-mesh of 54 points, with 252 empty bands and a smearing of 0.05 eV.", "The Curie–Weiss temperature is much rougher than an ordering temperature, and can have the wrong sign where couplings compete.", "With the same couplings, quantum spins S would have mean-field and Curie–Weiss temperatures (S + 1)/S times as large as these classical ones.", "An element's sites are numbered as they come in the structure.", "The remaining notes are on the crystal's structure and ground state.", "Where the moments lie on non-metals, the gap in r²SCAN can be far narrower than a hybrid functional's.", "r²SCAN can choose the wrong magnetic order, or give one to a crystal that really has none."], "caution": "Some of these results are doubtful; see the notes after them.", "values": {"neel_temperature_K": null}, "structure": {"cell": {"a": 5.011, "b": 7.798, "c": 5.082, "beta": 90.29}, "sites": [["Rb", "1a", 0, 0, 0], ["Na", "2l", 0.5, 0.2787, 0.5], ["Zr", "1b", 0, 0.5, 0], ["F", "2m", 0.3088, 0, 0.4636], ["F", "2n", 0.2543, 0.5, 0.3104], ["F", "4o", 0.218, 0.3114, 0.8358]], "relaxed_in": "r²SCAN", "starting_structure": "a calculated one from the Alexandria database"}, "ground_state": {"method": "r²SCAN", "program": "dft", "energy_above_hull_meV_per_atom": 40, "magnetic_order": "antiferromagnetic"}, "notes_on_the_results": {"notes": ["None of the figures below is given as a value, since its spins lie on molecules or small clusters, whose atoms turn together, and the model takes each atom for a spin of its own.", "In this calculation it is an insulator. Its spins are F1 0.49 μB, with what they induce around them.", "The chief couplings in meV, each with the first atom's number of such neighbours and how their spins lie: F1–F1 +359.0 (1 at 1.95 Å, parallel), +2.3 (1 at 3.12 Å, opposed), −2.0 (2 at 5.01 Å, opposed), +0.26 (1 at 5.62 Å, opposed).", "All of one atom's couplings add up to: F1 +361 meV. In such a sum each counts as positive where it favours this order. The model fades them out between 7 and 14 Å, and each sum is of the faded ones, though the chief couplings are given whole. In the model, parallel spins lie 2.5 meV per spin above this order, with the structure held.", "In the model this order is stable against every small turn, so no spiral, canting or other order lies lower.", "In a classical Monte Carlo (UppASD) it is disordered even at a twenty-fifth of the 1400 K of mean field, so no ordering temperature or magnons are given. Its couplings of over a twentieth of the strongest join the spins only into small groups. The Curie–Weiss temperature is +1380 K for these classical spins.", "The remaining notes are on the crystal's structure and ground state.", "The crystal's relaxation began in space group P-1 with 12 atoms in the primitive cell, and ended within 0.03 Å of the higher symmetry of space group P2/m."]}, "run_times": {"this_property": ["r²SCAN single point (24 atoms, 48 k-points, spin-polarised, light settings): 26 s on 16 vCPUs (Intel Xeon).", "r²SCAN single point with exchange couplings (24 atoms, 54 k-points, spin-polarised): 11 min on 16 vCPUs (Intel Xeon).", "UppASD, classical Heisenberg Monte Carlo temperature scan with the model's ground state and spin waves (4 spins and 238 couplings per cell, supercells of some thousands of spins): 9 s on 16 vCPUs (AMD EPYC).", "Together these used 3.0 vCPU-hours."]}}